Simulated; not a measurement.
{"formula": "Li3Ni4O8", "space_group": "C2/m", "property": "a calculation that gave no result", "of": {"calculation": "magnetocrystalline anisotropy", "settings": {"functional": "r2SCAN", "self-consistent": false}}, "method": {"name": "magnetocrystalline anisotropy, for the crystal as relaxed in r²SCAN+U (U = 2.4 eV on Ni)", "program": "dft"}, "notes": ["The remaining notes are on the crystal's structure and ground state.", "In our tests on oxides, the gap in r²SCAN with a U missed measured ones by 0.5 eV on average, and was about as often too wide as too narrow.", "r²SCAN+U can choose the wrong magnetic order, or give one to a crystal that really has none."], "structure": {"cell": {"a": 10.103, "b": 5.538, "c": 5.751, "beta": 124.47}, "sites": [["Li", "2a", 0, 0, 0], ["Li", "4e", 0.25, 0.25, 0], ["Ni", "2c", 0, 0, 0.5], ["Ni", "2d", 0, 0.5, 0.5], ["Ni", "4f", 0.25, 0.25, 0.5], ["O", "4i", 0.2233, 0, 0.7044], ["O", "4i", 0.2475, 0, 0.2796], ["O", "8j", 0.001, 0.2469, 0.7202]], "relaxed_in": "r²SCAN+U (U = 2.4 eV on Ni)", "starting_structure": "a calculated one from the Materials Project"}, "ground_state": {"method": "r²SCAN+U", "program": "dft", "energy_above_hull_meV_per_atom": 18, "magnetic_order": "ferrimagnetic"}, "notes_on_the_results": {"notes": ["The anisotropy is not settled, since second variation couldn't be solved, and self-consistent runs alone aren't made for an order of so low a symmetry. The finest k-mesh has 125 points, with a smearing of 0.05 eV."]}, "run_times": {"this_calculation": ["r²SCAN single point with force-theorem magnetic anisotropy, stopped by an error (15 atoms, 5×5×5 k-mesh, spin-polarised): 17 s on 16 vCPUs (AMD EPYC).", "r²SCAN single point (15 atoms, 5×5×5 k-mesh, spin-polarised): 87 s on 4 vCPUs (Intel Xeon).", "pymatgen, Ewald sums of magnetic dipoles: 1 s on 4 vCPUs (AMD EPYC).", "Together these used 10 vCPU-minutes."]}}